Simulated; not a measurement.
{"formula": "Na2PmHoSe4", "space_group": "P2/m", "property": "refractive index and optical absorption", "method": {"name": "r²SCAN+rVV10 by independent particles, moved to HSE06's gap, without excitons, local fields, phonons or spin–orbit coupling", "program": "our DFT code", "known_error": "We have no test with 4f electrons held in the core, and in our tests on 54 other crystals with direct gaps over 1.2 eV, it missed the refractive index measured below the gap by 3% on average."}, "notes": ["The 4f electrons of Pm and Ho are held in the core, so every transition from or to them is missing, and the real crystal can absorb light below these onsets.", "The onsets share the error of HSE06's gap. In our tests on six semiconductors with 4f electrons in the core, HSE06's gap was narrower than the measured one, mostly an edge of absorption, by 0.35 eV on average and by up to 0.6.", "The remaining notes are on the crystal's structure and ground state.", "Pm and Ho are calculated as trivalent, with their 4f electrons held in the core, so those moments and levels are left out. Their PAW files are pslibrary's, regenerated with an added f projector that was set by agreement with VASP.", "The gap in r²SCAN+rVV10 is usually too narrow, but the 4f levels that are left out, above all Pr's and Tb's, can really lie inside a wide gap, and make the real one narrower still."], "values": {"refractive_index_at_long_wavelengths": 2.39, "electronic_permittivity": 5.7, "refractive_index_at_589_nm": 2.56, "refractive_index_at_589_nm_by_polarisation": {"perpendicular to the ab plane": 2.43, "along b": 2.62, "along a": 2.62}, "birefringence_at_long_wavelengths": 0.14, "birefringence_at_589_nm": 0.192, "abbe_number": null, "onset_of_direct_absorption_at_1_per_μm_eV": 3.36, "onset_above_band_gap_eV": 0.81, "onset_of_direct_absorption_at_10_per_μm_eV": 3.48, "direct_absorption_at_589_nm_per_μm": 0, "efficiency_of_an_ideal_solar_cell_0.5_μm_thick_by_direct_absorption_percent": 2.7}, "structure": {"cell": {"a": 7.192, "b": 4.15, "c": 7.276, "beta": 109.23}, "sites": [["Na", "1a", 0, 0, 0], ["Na", "1e", 0.5, 0.5, 0], ["Pm", "1f", 0, 0.5, 0.5], ["Ho", "1g", 0.5, 0, 0.5], ["Se", "2m", 0.2529, 0, 0.737], ["Se", "2n", 0.2624, 0.5, 0.2667]], "relaxed_in": "r²SCAN+rVV10", "starting_structure": "a calculated one from the Alexandria database"}, "ground_state": {"method": "r²SCAN+rVV10", "program": "our DFT code", "energy_above_hull_meV_per_atom": 4, "magnetic_order_without_4f_moments": "none"}, "notes_on_the_results": {"notes": ["Every transition is moved up by 0.44 eV, which makes the least direct gap 2.55 eV, as in HSE06. That is also its band gap, to within 0.02 eV.", "The transition across r²SCAN+rVV10's least direct gap, at Γ, is weak: its Kane energy 2|p|²/m is 0.05 eV, as a mean over polarisations. That is summed over the 2 transitions within about 0.03 eV of the lowest. The first transition at that point whose mean Kane energy is 1 eV or more lies 0.91 eV higher.", "Direct absorption that is under 1 per μm, but can still matter in a thick piece, begins at the least direct gap of 2.55 eV.", "Some polarisation reaches 1 per μm at 3.32 eV, and at 3.42 eV all of them do, a spread of 0.10 eV. The first polarisation lies along b and the last along c, 90° apart.", "Up to 10 eV, the mean ε₂, smoothed by 0.1 eV, has peaks of 10 at 3.9 eV and 10 at 6.5 eV.", "The mean index rises by 0.1558 from 656 to 486 nm, for an Abbe number of 10.0, which doesn't count, since the crystal absorbs at or near those wavelengths.", "Sunlight (AM1.5G) offers 5.7 mA/cm² above the band gap of 2.54 eV, of which a film 500 nm thick on a mirror, with no reflection at its front, absorbs 1.3. With only the radiative loss of a perfect absorber with that gap, a film's efficiency would be 2.7%."]}, "run_times": {"this_property": ["Our DFT code, HSE06 single point with band energies (8 atoms, 48 k-points, bands at 4 k-points): 94 s on 16 vCPUs (Intel Xeon).", "Our DFT code, r²SCAN+rVV10 single point with independent-particle optics (8 atoms, 80 k-points, 100 bands, k·p interpolation between the k-points): 86 s on 4 vCPUs (Intel Xeon).", "Our DFT code, r²SCAN+rVV10 single point with independent-particle optics (8 atoms, 80 k-points, 1 k-point for the optics, 25 empty bands): 32 s on 4 vCPUs (Intel Xeon).", "Together these used 33 vCPU-minutes."]}}